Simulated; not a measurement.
{"formula": "Li3CoFeO5", "space_group": "C2/m", "property": "refractive index and optical absorption", "method": {"name": "r²SCAN+U by independent particles, moved to HSE06's gap, without excitons, local fields, phonons or spin–orbit coupling", "program": "dft", "known_error": "In our test on pyrite, in which so large a shift was set by d levels, this method put the edge of absorption over 1 eV too high."}, "notes": ["HSE06 can hold up moments and open a false gap in a compound that is really a metal, as many with one d electron or a mixed valence are.", "The onsets share the error of HSE06's gap. In our tests on 44 magnetic insulators of 3d metals, HSE06 missed the measured gap, mostly an edge of absorption, by 0.7 eV on average, and was usually too wide.", "The remaining notes are on the crystal's structure and ground state.", "In our tests on oxides, the gap in r²SCAN with a U missed measured ones by 0.5 eV on average, and was about as often too wide as too narrow.", "r²SCAN+U can choose the wrong magnetic order, or give one to a crystal that really has none."], "caution": "Some of these results are doubtful; see the notes after them.", "values": {"refractive_index_at_long_wavelengths": 2.4, "electronic_permittivity": 5.75, "refractive_index_at_589_nm": 2.63, "refractive_index_at_589_nm_by_polarisation": {"at 33° from c": 2.08, "nearly perpendicular to the ac plane": 2.8, "at 16° from a": 2.95}, "birefringence_at_long_wavelengths": 0.415, "birefringence_at_589_nm": 0.87, "abbe_number": null, "onset_of_direct_absorption_at_1_per_μm_eV": 1.8, "onset_above_band_gap_eV": 0.1, "onset_of_direct_absorption_at_10_per_μm_eV": 2.51, "direct_absorption_at_589_nm_per_μm": 6.7, "efficiency_of_an_ideal_solar_cell_0.5_μm_thick_by_direct_absorption_percent": 24.4}, "structure": {"cell": {"a": 4.881, "b": 14.383, "c": 4.973, "beta": 108.49}, "sites": [["Li", "2a", 0, 0, 0], ["Li", "2d", 0, 0.5, 0.5], ["Li", "4g", 0, 0.2021, 0], ["Li", "4g", 0, 0.4049, 0], ["Co", "4h", 0, 0.299, 0.5], ["Fe", "4h", 0, 0.099, 0.5], ["O", "4i", 0.2301, 0, 0.743], ["O", "8j", 0.245, 0.107, 0.2828], ["O", "8j", 0.2444, 0.2029, 0.7225]], "relaxed_in": "r²SCAN+U (U = 2.3 eV on Co and 2.5 eV on Fe)", "starting_structure": "a guess, made by putting other elements into another crystal's structure, and relaxing or resizing it with learned potentials"}, "ground_state": {"method": "r²SCAN+U", "program": "dft", "energy_above_hull_meV_per_atom": 21, "magnetic_order": "antiferromagnetic"}, "notes_on_the_results": {"notes": ["The shift to HSE06's gap, of 1.13 eV, is probably set by d or f levels. It would then be false for the other transitions, and this spectrum far from the real one.", "Every transition is moved up by 1.13 eV, which makes the least direct gap 1.75 eV, as in HSE06. The band gap in HSE06 is 1.70 eV, and without phonons nothing is absorbed between the two.", "The transition across r²SCAN+U's least direct gap is forbidden or nearly so: its Kane energy 2|p|²/m is under 0.01 eV. No transition at that point up to 3.0 eV higher has a mean Kane energy of 1 eV.", "Some polarisation reaches 1 per μm at 1.75 eV, and at 1.99 eV all of them do, a spread of 0.24 eV. The first polarisation lies at 17° from b and the last at 25° from a, 76° apart.", "Up to 9 eV, the mean ε₂, smoothed by 0.1 eV, has 5 peaks, of which the lowest in energy and the most prominent are 1.4 at 2.1 eV, 3.5 at 2.7 eV, 4.9 at 4.4 eV and 7.0 at 5.3 eV.", "Light of 589 nm lies above the direct gap, so the index there is the real part of a complex one, which we haven't tested and which can change fast with the wavelength. The mean index rises by 0.2118 from 656 to 486 nm, for an Abbe number of 7.7, which doesn't count, since the crystal absorbs at or near those wavelengths.", "Sunlight (AM1.5G) offers 22.4 mA/cm² above the band gap of 1.70 eV, of which a film 500 nm thick on a mirror, with no reflection at its front, absorbs 19.0. With only the radiative loss of a perfect absorber with that gap, a film's efficiency would be 24.4%. That is as uncertain as the absorption near the edge.", "The shift exceeds the gap that it corrects, so the strength of the absorption near the edge is uncertain. Where that absorption is strong, the index is uncertain too, even at long wavelengths. In a magnet one shift for all transitions is crude, and those within an ion's own shell, which colour many such crystals, are missing.", "If this gap lies between the filled and the empty d levels of Co, HSE06 may overstate it, since in pyrite it sets such levels over 1 eV farther apart than GW does (Zhang and Jiang, 2021, Front. Chem. 9, 747972). The onsets would then be too high, and the index too low."]}, "run_times": {"this_property": ["HSE06 single point with band energies, 2 runs (40 atoms, 30 k-points, bands at 10 k-points, spin-polarised): 2.4 to 2.8 min each on 16 vCPUs (Intel Xeon).", "PBEsol+U single point, 2 runs (40 atoms, 12 k-points, spin-polarised): 22 to 23 s each on 4 vCPUs (Intel Xeon).", "PBEsol+U search for the lowest filling of the orbitals (40 atoms, 12 k-points, spin-polarised, light settings): 5.8 min on 4 vCPUs (Intel Xeon).", "r²SCAN+U single point with independent-particle optics (40 atoms, 160 k-points, 80-point k-mesh for the optics, 272 bands, k·p interpolation between the k-points, spin-polarised): 9.7 min on 16 vCPUs (AMD EPYC).", "r²SCAN+U single point with independent-particle optics (40 atoms, 160 k-points, 1 k-point for the optics, 87 empty bands, spin-polarised): 5.8 min on 16 vCPUs (Intel Xeon).", "Together these used 6.0 vCPU-hours."]}}